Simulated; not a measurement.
{"formula": "Sc3Zr2Al3", "space_group": "Immm", "property": "electric field gradients and quadrupole couplings", "method": {"name": "r²SCAN", "program": "dft", "known_error": "In our tests on 74 crystals, 83 quadrupole couplings of various elements lay typically 10% from the measured ones, and within 25% four times in five, though small ones can be far off."}, "notes": ["The gradients are for atoms at rest. Vzz is the tensor's principal value of largest size. A coupling is the size of eQVzz/h, for the isotope's tabulated quadrupole moment Q (Stone, IAEA, INDC(NDS)-0833, 2021). A site's number counts its element's sites in the structure's order."], "caution": "Some of these results are doubtful; see the notes after them.", "structure": {"cell": {"a": 4.147, "b": 4.36, "c": 18.068}, "sites": [["Sc", "2a", 0, 0, 0], ["Sc", "4j", 0.5, 0, 0.3808], ["Zr", "4i", 0, 0, 0.2415], ["Al", "2c", 0.5, 0.5, 0], ["Al", "4j", 0.5, 0, 0.1245]], "relaxed_in": "r²SCAN", "starting_structure": "a calculated one from the Alexandria database"}, "values": {"sites": {"Sc1": {"Vzz_1e21_V_per_m2": -0.48, "asymmetry": 0.14, "isotope": "45Sc", "quadrupole_coupling_size_MHz": 2.55, "highest_NQR_line_MHz": 0.546}, "Sc2": {"Vzz_1e21_V_per_m2": -1.41, "asymmetry": 0.25, "isotope": "45Sc", "quadrupole_coupling_size_MHz": 7.53, "highest_NQR_line_MHz": 1.6}, "Zr": {"Vzz_1e21_V_per_m2": 2.95, "asymmetry": 0.26, "isotope": "91Zr", "quadrupole_coupling_size_MHz": 12.6, "highest_NQR_line_MHz": 3.72}, "Al1": {"Vzz_1e21_V_per_m2": -2.45, "asymmetry": 0.19, "Vzz_axis": "along a", "isotope": "27Al", "quadrupole_coupling_size_MHz": 8.7, "highest_NQR_line_MHz": 2.59}, "Al2": {"Vzz_1e21_V_per_m2": -1.42, "asymmetry": 0.19, "Vzz_axis": "along a", "isotope": "27Al", "quadrupole_coupling_size_MHz": 5.02, "highest_NQR_line_MHz": 1.5}}}, "ground_state": {"method": "r²SCAN", "program": "dft", "energy_above_hull_meV_per_atom": 62, "magnetic_order": "none"}, "notes_on_the_results": {"notes": ["By Löwdin's projections, Al1's p orbital along the axis of Vzz holds 1.00 electrons, and the two across it 0.78 each on average; Al2's p orbital along the axis of Vzz holds 0.94 electrons, and the two across it 0.84 each on average. These counts move charge from anions to cations, so they compare only between sites with like neighbours, and to about 0.03 electron. In our tests such counts followed large changes of a gradient, but not always those of about 10%.", "At Sc1, Sc2 and Zr, a coarser mesh of k-points may change the gradient by up to a quarter, or by 0.04 × 10²¹ V/m² where it is small."]}, "run_times": {"this_property": ["r²SCAN single point with electric field gradients, 2 runs (8 atoms): 5 s (1,125 k-points) and 15 s (2,560 k-points) on 16 vCPUs (AMD EPYC).", "r²SCAN single point (8 atoms, 512 k-points): 26 s on 4 vCPUs (AMD EPYC).", "Together these used 7.1 vCPU-minutes."]}}